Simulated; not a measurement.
{"step": "Si(CH3)3(OC(CH3)(CHC(CH3)(O)))* → acac* + Si(CH3)3*", "abbreviations": {"acac": "acetylacetonate, C5H7O2"}, "face": "Ni(111)", "about": "Part of a network of reactions for the thermal atomic layer deposition of Ni on itself. The slab was cut from the crystal at rev-vdW-DF2's lattice (a = 3.497 Å), and is 6.1 Å thick, with its lowest 50% of atoms held. It's a magnet in rev-vdW-DF2, with up to 0.7 μB on an atom, and the learned potentials that proposed its structures take no spin. In rev-vdW-DF2's tests of this slab with Cl, CO and an adatom, a finer k-mesh than the energies' moved an energy of adsorption by up to 0.01 eV (0.8%), a wider cell (where the site was the same) by 0.007 eV (0.4%), and more held layers by 0.01 eV (0.6%), where the percentages are of those energies' mean size. r²SCAN+rVV10 makes the clean slab a stronger magnet than rev-vdW-DF2 does (0.81 μB an atom against 0.65), and can stand apart on it: counted from CH₄ and H₂, it puts a C atom 0.48 eV higher, against at most 0.13 on the pure metals without spin.", "method": "Plane-wave PAW DFT in our DFT code. rev-vdW-DF2 made the structures and vibrations, from starts that learned potentials proposed, and r²SCAN+rVV10, optB88-vdW and RPBE are single points on those structures. optB88-vdW is close kin to rev-vdW-DF2, so their agreement shows little, and RPBE has no dispersion, so it binds large fragments too weakly. A star marks what is adsorbed. Each fragment is alone in its cell on a clean face, where a film that grows is crowded and rough. Energies are electronic, with no zero-point energy unless they say so. The slab is Ni100, with its lowest 50 atoms held, in a cell of 1.32 nm² by 25 Å, with a dipole correction. Its k-mesh is 2×2 shifted for structures and 2×2 shifted for energies, which are extrapolated from a Gaussian smearing of 0.2 eV. Each energy had a search for lower electronic states. rev-vdW-DF2's also tested for a magnet, and the other methods have spin only where it found one. Wavenumbers are with the slab held still, so by the reduced mass the stretch of a bond to one of its atoms is too low, by up to about half where that atom is much the lighter. Reactants and products are each at their lowest found, and apart, from runs that aren't among those timed here. For a metal complex that any cycle doses, a whole silane, H2, O2, O3 and N2O, that is only among the forms in which it lands from the gas. Free molecules and solids were relaxed in rev-vdW-DF2 too, in cells and meshes of their own, and each method has one cutoff for them and the slab. Atoms count as bonded within 1.22 times the sum of their covalent radii plus 0.1 Å, and hollows of different stacking aren't told apart.", "search": "The learned potential PET-MAD began 18 scans and 40 guesses with the bonds half made, and refined the lowest, which it also tried at 24 other places. Another learned potential climbed from 32 copies of the lowest tops. DFT tried 2 of the lowest paths, and a lower one may exist. Moves between sites and conformers are taken to be faster than the step. One calculator jumped between all these structures, which is the likely cause of any warning on its trajectory's energy.", "known_errors": ["Against 15 barriers of small molecules on Ru, Rh, Ir and NiAl, derived from measurements (three are those of functionals that match molecular beams, one of them RPBE), the mean absolute error was 0.41 eV (46% of the mean size) in rev-vdW-DF2, 0.50 (55%) in r²SCAN+rVV10, 0.35 (39%) in optB88-vdW and 0.16 (18%) in RPBE. On average rev-vdW-DF2 put the 7 from the gas 0.56 eV (77%) too low, the 5 splittings on the surface 0.29 eV (31%) too low and the 3 recombinations 0.28 eV (22%) too high. In rev-vdW-DF2, 29 differences between them of over 0.2 eV (0.87 on average) were 58% off, and 86% had the right sign. So rev-vdW-DF2 missed our pass mark (0.2 eV and 25%, with differences under 50% off and 85% right in sign). RPBE met it. Trends between faces are barely tested. No measured case had a halogen, a precursor or a large ligand, or was on Mo or a silicide.", "A random 162 steps were searched again on PET-MAD alone, about three times as hard and from another seed. In rev-vdW-DF2 its top was over 0.1 eV lower (about 14% of a typical barrier) in 24, and that much higher in 11. Only 10 of the lower ones were converged saddles that lead to the products, and those were at most 0.5 eV lower.", "As a test of the program alone, VASP made r²SCAN+rVV10 single points on the same structures for 1099 steps of smaller fragments without spin. Its barriers differed from our DFT code's by a mean 0.004 eV (0.6% of their mean size), and by at most 0.03."], "outcome": "The top is a saddle that was converged on DFT's forces, with a negative curvature along its mode. DFT relaxations from its two sides gave the structures before and after it. Those could stop at 0.05 eV/Å, so either may be a shelf and no true minimum.", "top_above_the_reactants_eV": {"rev-vdW-DF2": 1.12, "r²SCAN+rVV10": 1.16, "optB88-vdW": 1.17, "RPBE": 1.45, "range": "0.33 eV, 27% of their mean size (0.05 eV without RPBE)"}, "top_above_the_free_molecule_eV": {"rev-vdW-DF2": -0.81, "r²SCAN+rVV10": -1.33, "optB88-vdW": -0.83, "RPBE": 2.12, "range": "3.45 eV, 271% of their mean size (0.52 eV without RPBE)", "signs": "differ, but only by RPBE's"}, "reaction_energy_eV": {"rev-vdW-DF2": 0.19, "r²SCAN+rVV10": 0.16, "optB88-vdW": 0.3, "RPBE": 0.26, "range": "0.14 eV, 62% of their mean size (0.14 eV without RPBE)", "signs": "agree"}, "rates": {"about": "By transition-state theory, at kT/h over the highest in free energy of the top and the two sides, with no tunnelling, diffusion or count of equivalent paths. Where two fragments meet, a constant is per site, and is to be multiplied by both coverages. The adsorbate's atoms vibrate harmonically on a rigid slab, with imaginary modes and those under 50 cm⁻¹ raised to that, which understates the entropy of what is loosely bound.", "°C": [200, 300, 400], "forward": {"rev-vdW-DF2_zero_point_change_to_the_top_eV": -0.04, "rev-vdW-DF2_prefactor_over_the_top_at_300_°C_per_s": "1.4e+12", "log10_rate_constant_per_s": {"rev-vdW-DF2": [0.5, 2.6, 4.0], "r²SCAN+rVV10": [0.1, 2.2, 3.7], "optB88-vdW": [0.0, 2.2, 3.7], "RPBE": [-3.0, -0.3, 1.6], "range": [3.5, 2.9, 2.4], "range_without_RPBE": [0.5, 0.4, 0.3]}}, "backward": {"rev-vdW-DF2_zero_point_change_to_the_top_eV": 0.01, "rev-vdW-DF2_prefactor_over_the_top_at_300_°C_per_s": "4.7e+11", "log10_rate_constant_per_s": {"rev-vdW-DF2": [1.6, 3.4, 4.6], "r²SCAN+rVV10": [0.8, 2.7, 4.0], "optB88-vdW": [2.3, 3.9, 5.1], "RPBE": [-1.1, 1.1, 2.6], "range": [3.4, 2.8, 2.5], "range_without_RPBE": [1.5, 1.2, 1.1]}}, "from_the_gas": {"about": "Of an ideal gas that is trapped at every collision, and then either leaves or takes this step, on 15 sites a nm².", "collisions_per_site_and_s_at_10_Pa": [6200.0, 5600.0, 5200.0], "log10_chance_per_collision": {"rev-vdW-DF2": [-0.2, -1.4, -2.4], "r²SCAN+rVV10": [0.0, 0.0, 0.0], "optB88-vdW": [-0.2, -1.3, -2.3], "RPBE": [-31.1, -27.1, -24.3], "range": [31.1, 27.1, 24.3], "range_without_RPBE": [0.2, 1.4, 2.4]}}}, "in_rev-vdW-DF2": {"apart": {"Si(CH3)3(OC(CH3)(CHC(CH3)(O)))*": "C to 1 Ni (×2); O to 2 Ni; C to 2 Ni; O to 1 Ni", "acac*": "C to 1 Ni (×2); O to 2 Ni (×2); C to 2 Ni", "Si(CH3)3*": "Si to 3 Ni"}, "along_the_path": {"before": {"eV_against_the_top_on_the_structures_mesh": -1.13, "parting_O14–Si15_Å": 1.72, "bonded": "C to 1 Ni (×2); O to 2 Ni; C to 2 Ni; O to 1 Ni"}, "top": {"eV_against_the_top_on_the_structures_mesh": 0.0, "parting_O14–Si15_Å": 2.04, "bonded": "C to 1 Ni (×2); O to 2 Ni (×2); C to 2 Ni; Si to 1 Ni"}, "after": {"eV_against_the_top_on_the_structures_mesh": -1.02, "parting_O14–Si15_Å": 3.68, "bonded": "C to 1 Ni (×2); O to 2 Ni (×2); C to 2 Ni; Si to 3 Ni"}}, "at_the_top": {"bonds_to_the_slab_Å": {"C5–Ni(s)": [2.0], "O6–Ni(s)": [1.95, 2.09], "C7–Ni(s)": [2.21, 2.27], "C9–Ni(s)": [1.98], "O14–Ni(s)": [1.98, 2.18], "Si15–Ni(s)": [2.68]}, "own_bonds_Å": {"C1–C5": 1.51, "C5–O6": 1.35, "C5–C7": 1.46, "C7–C9": 1.45, "C9–C10": 1.51, "C9–O14": 1.4, "O14–Si15": 2.04, "Si15–C16": 1.89, "Si15–C20": 1.88, "Si15–C24": 1.92}, "bader_charge_e": -0.67, "bader_charges_e": {"C1": 0.02, "C5": 0.52, "O6": -1.04, "C7": -0.13, "C9": 0.41, "C10": 0.03, "O14": -1.17, "Si15": 2.49, "C16": -0.68, "C20": -0.71, "C24": -0.66}, "work_function_eV": {"clean": 5.34, "with_it": 4.3}, "d_band_centre_of_the_bonded_atoms_when_clean_eV": -1.46, "moment_of_the_cell_μB": {"clean": 64.57, "with_it": 62.91}, "largest_move_of_a_slab_atom_Å": 0.17, "wavenumbers_cm-1": "158i 53 76 92 105 117 119 123 155 173 178 193 197 217 218 222 240 244 251 271 297 326 372 374 400 448 489 552 581 603 621 663 674 683 752 768 800 821 827 838 879 929 977 990 1000 1070 1167 1184 1201 1230 1234 1241 1343 1348 1365 1376 1378 1390 1395 1403 1405 1408 1418 1420 1423 2870 2903 2907 2913 2939 2953 2961 2970 2971 2993 3010 3019 3021 3028 3039 3043", "structure_Å": "C1 0.00 0.00 2.90; H2 -0.17 0.43 3.90; H3 -0.03 -1.10 2.97; H4 1.00 0.31 2.56; C5 -1.05 0.52 1.96; O6 -0.95 1.83 1.63; C7 -2.37 -0.11 1.96; H8 -2.37 -1.10 2.43; C9 -3.67 0.52 1.97; C10 -4.74 -0.01 2.89; H11 -5.74 0.26 2.53; H12 -4.61 0.40 3.91; H13 -4.68 -1.11 2.95; O14 -3.77 1.88 1.67; Si15 -3.84 3.65 2.69; C16 -2.63 2.95 3.96; H17 -1.59 3.15 3.65; H18 -2.73 1.87 4.14; H19 -2.80 3.47 4.92; C20 -5.63 3.50 3.25; H21 -6.29 4.17 2.67; H22 -6.05 2.49 3.18; H23 -5.68 3.83 4.30; C24 -3.47 5.52 2.91; H25 -4.20 6.17 2.39; H26 -3.56 5.69 4.00; H27 -2.45 5.81 2.59; Ni(s) -1.09 -0.18 0.09; Ni(s) -2.31 2.17 0.08; Ni(s) 0.18 2.06 0.06; Ni(s) -3.58 -0.17 0.12; Ni(s) -4.83 2.05 0.01; Ni(s) -3.59 4.25 0.09"}}, "notes": ["Si(CH3)3(OC(CH3)(CHC(CH3)(O)))* is taken as it lands from the gas, with no full bond from its Si to the slab. A form with one may be much lower, and may be the one in which it lands on another face.", "Whatever has over nine atoms other than H is in a wider cell than the rest. Each energy is taken against its own cell's clean slab.", "In RPBE the reactant lies above the free molecule at this structure, so that method's rates here mean little."], "run_times": ["a search for a fragment's poses with the learned potential PET-MAD (127 atoms): 1,462 s on 16 vCPUs (Intel Xeon).", "a search for a step's saddles with the learned potential PET-MAD (127 atoms): 4,043 s on 16 vCPUs (AMD EPYC).", "rev-vdW-DF2 search for a saddle and its ends in our DFT code, with the learned potential PET-MAD choosing the steps (127 atoms): 4,009 s on 16 vCPUs (Intel Xeon).", "rev-vdW-DF2 relaxation of a slab in our DFT code (100 atoms): 535 s on 16 vCPUs (Intel Xeon).", "rev-vdW-DF2 single point on a slab in our DFT code, with a search for lower electronic states, 3 runs (100 to 127 atoms): 339 to 592 s each on 16 vCPUs (AMD EPYC, Intel Xeon).", "r²SCAN+rVV10 single point on a slab in our DFT code, with a search for lower electronic states, 2 runs (100 to 127 atoms): 732 to 911 s each on 16 vCPUs (AMD EPYC, Intel Xeon).", "optB88-vdW single point on a slab in our DFT code, with a search for lower electronic states, 2 runs (100 to 127 atoms): 384 to 526 s each on 16 vCPUs (Intel Xeon).", "RPBE single point on a slab in our DFT code, with a search for lower electronic states, 2 runs (100 to 127 atoms): 311 to 389 s each on 16 vCPUs (AMD EPYC, Intel Xeon).", "searches for saddles and their ends with a learned potential, and not DFT (127 atoms): 29 s on one shared H100.", "rev-vdW-DF2 force constants of an adsorbate by finite differences in our DFT code, 5 runs (127 atoms): 1,210 to 11,962 s each on 16 vCPUs (AMD EPYC, Intel Xeon)."]}